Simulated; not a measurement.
{"formula": "CuAg2Zn5", "space_group": "I4/mmm", "property": "optical response and colour of a metal", "method": {"name": "r²SCAN", "program": "dft", "known_error": "In our tests on 21 metals, its reflectance near 633 nm missed the measured one by 4 percentage points in the median, but by 19 to 28 in copper, TiN and AuAl₂, and in an earlier test by 38 in VN."}, "notes": ["The spectrum is that of independent particles, without local fields or spin–orbit coupling. The free electrons' damping isn't calculated, but taken as 0.1 eV. The transitions between bands are smeared by 0.1 eV, and their lifetimes, which would smooth peaks and dips, are left out.", "A reflectance is a flat surface's at normal incidence, and the colour is that of its mirror reflection in daylight. They and ε are means over polarisations. The film is free-standing and has that mean ε, and the sunlight is AM1.5G. The sphere is far smaller than the wavelength, and a value for a range is a mean over photon energy. The dip is the lowest clear local minimum from 390 to 750 nm, and its place is only rough.", "r²SCAN puts the filled d bands of Ag too high, so any transitions from them begin too low, in a true metal by some tenths of an eV.", "The lowest plasmon is taken as the first energy at which ε₁ rises through zero with an ε₂ under 2, or under 5 if that zero is sharp. The strongest peak of energy loss can lie far higher. Over 8 eV ε₁ often grazes zero, so the plasmon can be many eV wide, and another zero could have counted. Its energy hasn't been tested against measurement."], "values": {"unscreened_plasma_energy_of_free_electrons_eV": 8.73, "least_unscreened_plasma_energy_over_polarisations_eV": 8.54, "polarisation_of_plasmon_and_onset": "none, as they are those of the mean ε", "lowest_plasmon_eV": 10.87, "interband_onset_eV": null, "reflectance_percent": {"450 nm": 64, "550 nm": 65, "633 nm": 71, "650 nm": 72}, "permittivity_at_633_nm": {"ε1": -14, "ε2": 16}, "dip_in_reflectance": {"wavelength_nm": 470, "reflectance_percent": 64}, "interband_ε2": {"0.5 eV": 41, "0.75 eV": 27, "1 eV": 8.0, "1.25 eV": 13, "1.5 eV": 13, "2 eV": 15, "3 eV": 13, "5 eV": 3.5}, "plasmonic_quality_−ε1/ε2_at_633_nm": 0.89, "colour_CIELAB": {"L*": 85, "a*": 3, "b*": 1, "C*": 3}, "sunlight_absorbed_by_an_opaque_piece_percent": 22, "daylight_through_a_10_nm_film_percent": 24, "width_of_hyperbolic_range_eV": 0.0, "absorption_of_a_small_sphere_in_water_um2_per_um3": {"400 to 700 nm": 14, "700 to 1350 nm": 2.8}, "mean_interband_ε2_from_800_to_2500_nm": 18}, "structure": {"cell": {"a": 4.064, "c": 13.908}, "sites": [["Cu", "2a", 0, 0, 0], ["Ag", "4e", 0, 0, 0.2478], ["Zn", "2b", 0, 0, 0.5], ["Zn", "8g", 0, 0.5, 0.1151]], "relaxed_in": "r²SCAN", "starting_structure": "a calculated one from the Alexandria database"}, "ground_state": {"method": "r²SCAN", "program": "dft", "energy_above_hull_meV_per_atom": 34, "magnetic_order": "none"}, "notes_on_the_results": {"notes": ["The free electrons' plasma energy is 8.73 eV (8.8 across c and 8.5 along c). With the transitions between bands, the lowest plasmon lies at 10.87 eV, where the mean ε₁ rises through zero and ε₂, with the free electrons' part, is 1.5.", "Up to 8 eV, the mean ε₂ of the transitions between bands has a local peak of 16 at 1.8 eV. It is already over 1 at 0.3 eV, the lowest energy that is looked at, so no onset is given. A clear window, in which it stays under 1 just above the plasmon, is looked for only where the plasmon lies under 5 eV.", "At 633 nm, depending on the polarisation, it reflects 70% across c and 74% along c, a contrast of 4 points.", "The absorption of a small sphere of it in water has no strong, clear peak between 0.5 and 5 eV, but rises to 145 μm² per μm³ by 5 eV. The sphere's plasmon needs ε₁ near −3.5 and a small ε₂."]}, "run_times": {"this_property": ["r²SCAN single point with independent-particle optics (8 atoms, 512 k-points, 96 bands, k·p interpolation between the k-points): 54 s on 4 vCPUs (Intel Xeon)."]}}